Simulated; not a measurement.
{"material": "amorphous SiO₂/largely crystalline HfO₂ with an oxide layer of 75% Dy and 25% La", "family": "dipole layers between amorphous silica and largely crystalline hafnia", "design": {"dopant": "La", "codopant": "Dy", "share": 75}, "added_cations_1e14_per_cm2": {"Dy": 5.44, "La": 1.81}, "method": "Learned potentials made this structure. NEP89 quenched the two films, and PET-MAD relaxed them, and then, with every mass set to 25 u, melted the middle of the stack at 5000 K, held it at 3200 K for 4.5 ps, cooled it to 1400 K in 9 ps and then to 100 K, and relaxed it. r²SCAN in our DFT code at 500 eV (PAW, Γ point, dipole correction) then relaxed it for up to 12 steps, towards 0.12 eV/Å. Atoms tagged 0 stayed where the potentials put them, and those tagged 2 moved as one body. The undoped stacks' and crystalline oxides' values were calculated beforehand in our DFT code, with the same PAW files. A threshold shift is the vacuum step of a blank, which is the same stack with a layer of HfO₂, less this stack's. The learned potential is poor for open 4f shells, so it melted Y in place of Dy, and only the DFT relaxation tells the two apart. There Dy is trivalent, with its 4f electrons held in the core, so their levels are left out of the gap.", "check_against_measurements": "This method missed its check: for six elements, differences between mean shifts were 0.32 V off, where 0.25 was allowed and predicting no change gives 0.44. That supports a large change's direction, and not its size. The other quantities are unchecked. Measured with Dy alone, in other stacks: about −0.25 V from a 1 nm cap, of which an unknown share reached the interface (Van Elshocht et al., Journal of Vacuum Science and Technology B 27, 209, 2009).", "limits": "There is no silicon channel, gate metal or fixed charge, and the layer was put at the interface by hand. The potentials have no explicit long-range electrostatics. PET-MAD's energies favour large dipoles more than r²SCAN's do, so it probably exaggerates differences between layers. The slab's free faces can set its gap. The melt's height is fixed by an assumed volume for each oxide, which the added thickness mostly repeats.", "note": "This is one small glass. Its step scatters from glass to glass by 0.6 to 1.2 V, depending on the layer, so only the mean of many is a prediction. A state's shares are as our DFT code divides it among the atoms, and another division would give other shares.", "caution": "Some of these results are doubtful; see the notes after them.", "zero_of_the_shifts": "The blank only adds HfO₂ to HfO₂, which should shift nothing, yet its vacuum step lies 0.26 ± 0.05 V from that of the stack with no layer, for an unknown cause. So the zero of these shifts is unsure by about that much, and those from the blank were mostly more negative than the measured ones.", "threshold_shift_of_all_cells_V": {"mean": -0.403, "standard_error": 0.076, "cells": 128, "mean_from_the_stack_with_no_layer": -0.138}, "r2SCAN": {"vacuum_step_hafnia_less_silica_eV": -1.444, "slab_gap_eV": 4.359, "highest_filled_state_shares": {"Si": 0.04, "O": 0.96, "Hf": 0.0, "La": 0.0, "Dy": 0.0}, "lowest_empty_state_shares": {"Si": 0.01, "O": 0.44, "Hf": 0.5, "La": 0.04, "Dy": 0.02}, "threshold_shift_V": -0.34, "largest_force_left_eV_per_angstrom": 0.115, "dopants": {"Dy": {"effective_coordination_number": 5.7, "oxygen_bond_angstrom": 2.271, "share_of_its_oxygens_on_Si": 0.56, "share_of_its_oxygens_on_Hf": 0.53}, "La": {"effective_coordination_number": 5.74, "oxygen_bond_angstrom": 2.444, "share_of_its_oxygens_on_Si": 0.73, "share_of_its_oxygens_on_Hf": 0.45}}, "Si_O_Si_bridges": 40, "oxygens_on_one_Si": 17, "O_O_bonds": 0}, "structure_from_the_learned_potentials": {"cell_angstrom": [10.5, 10.5, 29.0], "elements": "Si Si Si O O Si O Si O O O O O Si O Si O Si O O O Si O O Si O O O O O Si Si Si O Si Si O Si O O O O Si O Si O O O O O Si Si O O O Si Si O O O Si O O Si O O O O O O O O O O Hf O Hf Hf Hf O O Hf O O O O O O Hf Hf O Hf Hf O O Hf Hf O O Hf Hf Hf O O O Hf O Hf O Hf Hf O O O O O Hf O O Hf O O O O O O O O O O Hf O O O O O Hf O O Hf O O O Hf O O O La La O Dy O O O Dy O O Dy O Dy O Dy O Dy", "tags": "01111111100001010101110111110010001100111110011111000000000100001001011121112222112112211221212212122121211122121112112211112121121122212122222111111111111111111111", "positions_angstrom": [[6.223, 4.49, 6.409], [6.276, 4.631, 9.438], [8.256, 2.636, 10.576], [2.235, 0.803, 12.343], [0.137, 8.698, 11.232], [0.977, 5.652, 10.781], [0.932, 4.9, 9.368], [9.514, 7.614, 11.916], [10.112, 6.153, 11.442], [4.187, 0.811, 5.759], [7.568, 8.087, 5.86], [6.368, 3.982, 7.937], [7.666, 4.291, 5.661], [2.176, 4.783, 13.534], [9.73, 7.758, 7.342], [4.314, 10.095, 14.423], [4.166, 2.169, 7.953], [8.257, 1.356, 13.334], [9.373, 4.705, 7.596], [7.514, 0.047, 12.878], [3.059, 9.118, 14.725], [4.906, 5.639, 14.256], [4.89, 8.663, 6.214], [3.85, 4.69, 13.412], [7.496, 5.163, 15.442], [7.153, 5.984, 9.646], [4.247, 6.244, 15.611], [6.643, 9.389, 10.31], [3.679, 10.112, 8.052], [10.27, 10.38, 7.069], [7.322, 10.408, 9.275], [9.988, 9.17, 8.083], [6.169, 7.696, 6.669], [6.127, 0.39, 8.234], [6.739, 7.59, 9.893], [3.405, 0.137, 11.516], [9.416, 6.224, 5.312], [9.2, 7.764, 5.807], [9.549, 3.282, 9.836], [1.864, 4.823, 11.874], [5.399, 7.517, 10.817], [9.526, 7.959, 13.486], [1.435, 8.572, 10.214], [8.571, 9.499, 8.76], [10.389, 3.931, 8.608], [4.762, 4.84, 9.932], [8.019, 1.186, 9.93], [6.937, 3.513, 10.409], [1.922, 6.977, 10.406], [8.492, 2.483, 12.165], [9.216, 4.729, 5.966], [3.746, 9.859, 6.432], [6.428, 7.874, 8.293], [5.076, 3.48, 5.804], [2.205, 9.547, 5.892], [0.645, 10.102, 5.736], [0.906, 2.618, 6.066], [0.977, 9.071, 8.703], [0.717, 1.18, 5.264], [1.653, 3.531, 14.368], [3.995, 2.358, 6.333], [5.842, 6.102, 6.371], [2.51, 2.918, 5.941], [4.596, 0.791, 8.715], [4.275, 0.853, 10.322], [0.59, 2.769, 7.686], [10.373, 3.712, 5.39], [2.738, 9.306, 10.791], [10.183, 8.895, 5.041], [5.281, 6.805, 13.235], [4.494, 10.142, 12.718], [1.904, 6.292, 14.025], [9.702, 4.63, 22.137], [4.451, 0.66, 20.323], [7.852, 4.959, 18.597], [3.241, 7.929, 17.523], [0.953, 0.495, 22.43], [6.202, 8.404, 23.527], [2.698, 3.157, 23.529], [6.202, 9.877, 22.138], [4.226, 1.074, 15.163], [9.952, 2.005, 19.821], [6.201, 1.905, 21.944], [2.634, 1.024, 17.939], [8.071, 8.678, 20.131], [4.45, 1.86, 23.902], [0.952, 1.865, 23.902], [4.173, 3.074, 19.734], [5.994, 1.852, 19.827], [9.702, 3.159, 23.529], [2.703, 9.88, 22.144], [9.769, 7.494, 19.745], [6.199, 3.156, 23.529], [9.509, 6.164, 18.155], [0.952, 7.113, 23.903], [9.705, 8.408, 23.531], [2.333, 7.28, 15.826], [2.702, 1.908, 21.944], [9.354, 8.756, 17.815], [4.451, 0.494, 22.429], [4.449, 5.742, 22.422], [7.995, 10.054, 18.62], [6.205, 7.154, 21.94], [4.544, 5.921, 20.302], [7.948, 1.861, 23.9], [2.632, 2.173, 16.282], [6.044, 6.182, 18.241], [2.687, 1.713, 19.844], [7.953, 7.111, 23.896], [0.951, 5.747, 22.426], [6.134, 7.558, 19.886], [0.948, 4.308, 23.956], [7.409, 4.113, 16.707], [0.943, 0.644, 20.286], [0.98, 6.071, 16.638], [4.45, 4.302, 23.95], [0.784, 4.827, 18.403], [0.789, 6.008, 20.195], [9.708, 1.91, 21.946], [2.702, 8.406, 23.529], [6.194, 4.682, 14.572], [9.665, 0.855, 18.183], [0.755, 8.611, 15.818], [6.476, 3.713, 19.274], [7.95, 4.303, 23.952], [7.934, 6.074, 20.275], [9.704, 9.88, 22.142], [7.946, 0.976, 20.24], [9.388, 3.685, 18.839], [6.201, 4.627, 22.137], [2.805, 7.313, 19.632], [1.071, 8.437, 19.366], [4.453, 7.109, 23.896], [2.7, 7.157, 21.942], [9.712, 7.159, 21.943], [1.195, 3.358, 17.027], [7.95, 5.742, 22.425], [4.38, 8.42, 19.988], [2.698, 4.63, 22.141], [7.951, 0.492, 22.429], [4.454, 9.55, 23.954], [7.95, 9.552, 23.955], [0.954, 9.556, 23.959], [4.575, 4.657, 18.623], [2.749, 5.472, 18.534], [5.672, 9.326, 14.881], [7.328, 6.735, 15.861], [10.033, 2.875, 15.374], [0.857, 9.985, 13.746], [1.183, 0.916, 15.714], [0.871, 9.978, 17.638], [1.205, 3.147, 19.69], [9.786, 1.096, 13.85], [6.571, 1.106, 17.989], [4.027, 6.082, 11.374], [6.42, 8.867, 18.224], [8.035, 7.707, 11.252], [5.491, 7.883, 16.602], [4.316, 3.352, 16.93], [6.07, 2.224, 16.142], [7.646, 2.094, 14.67], [6.413, 8.773, 12.567], [9.026, 5.076, 14.943], [9.621, 7.161, 15.967]]}, "structure_after_r2SCAN": {"cell_angstrom": [10.5, 10.5, 29.0], "elements": "Si Si Si O O Si O Si O O O O O Si O Si O Si O O O Si O O Si O O O O O Si Si Si O Si Si O Si O O O O Si O Si O O O O O Si Si O O O Si Si O O O Si O O Si O O O O O O O O O O Hf O Hf Hf Hf O O Hf O O O O O O Hf Hf O Hf Hf O O Hf Hf O O Hf Hf Hf O O O Hf O Hf O Hf Hf O O O O O Hf O O Hf O O O O O O O O O O Hf O O O O O Hf O O Hf O O O Hf O O O La La O Dy O O O Dy O O Dy O Dy O Dy O Dy", "tags": "01111111100001010101110111110010001100111110011111000000000100001001011121112222112112211221212212122121211122121112112211112121121122212122222111111111111111111111", "positions_angstrom": [[6.223, 4.49, 6.409], [6.263, 4.647, 9.424], [8.234, 2.66, 10.531], [2.276, 0.859, 12.3], [0.129, 8.686, 11.197], [0.977, 5.636, 10.728], [0.941, 4.928, 9.299], [9.511, 7.592, 11.855], [10.118, 6.139, 11.394], [4.187, 0.811, 5.759], [7.568, 8.087, 5.86], [6.368, 3.982, 7.937], [7.666, 4.291, 5.661], [2.214, 4.728, 13.396], [9.73, 7.758, 7.342], [4.348, 10.125, 14.278], [4.166, 2.169, 7.953], [8.274, 1.307, 13.196], [9.373, 4.705, 7.596], [7.61, -0.016, 12.688], [3.15, 9.083, 14.588], [4.909, 5.566, 14.127], [4.89, 8.663, 6.214], [3.879, 4.626, 13.25], [7.54, 5.145, 15.153], [7.17, 5.979, 9.619], [4.248, 6.107, 15.509], [6.644, 9.39, 10.292], [3.679, 10.112, 8.052], [10.27, 10.38, 7.069], [7.324, 10.414, 9.267], [9.988, 9.17, 8.083], [6.169, 7.696, 6.669], [6.127, 0.39, 8.234], [6.758, 7.583, 9.871], [3.414, 0.16, 11.467], [9.416, 6.224, 5.312], [9.2, 7.764, 5.807], [9.548, 3.313, 9.839], [1.843, 4.738, 11.766], [5.417, 7.512, 10.792], [9.515, 7.924, 13.425], [1.435, 8.567, 10.196], [8.571, 9.499, 8.76], [10.389, 3.931, 8.608], [4.745, 4.906, 9.877], [8.02, 1.212, 9.877], [6.901, 3.522, 10.395], [1.918, 6.978, 10.388], [8.478, 2.505, 12.11], [9.216, 4.729, 5.966], [3.746, 9.859, 6.432], [6.428, 7.874, 8.293], [5.076, 3.48, 5.804], [2.205, 9.547, 5.892], [0.645, 10.102, 5.736], [0.906, 2.618, 6.066], [0.977, 9.071, 8.703], [0.717, 1.18, 5.264], [1.707, 3.497, 14.269], [3.995, 2.358, 6.333], [5.842, 6.102, 6.371], [2.51, 2.918, 5.941], [4.596, 0.791, 8.715], [4.273, 0.89, 10.299], [0.59, 2.769, 7.686], [10.373, 3.712, 5.39], [2.719, 9.313, 10.794], [10.183, 8.895, 5.041], [5.235, 6.823, 13.201], [4.531, 10.145, 12.599], [1.988, 6.269, 13.828], [9.655, 4.714, 21.812], [4.399, 0.759, 20.011], [7.806, 5.043, 18.301], [3.333, 7.89, 17.294], [0.906, 0.579, 22.105], [6.155, 8.488, 23.202], [2.651, 3.241, 23.204], [6.155, 9.962, 21.812], [4.204, 1.114, 14.955], [9.896, 2.071, 19.503], [6.154, 1.989, 21.619], [2.615, 1.1, 17.652], [8.034, 8.773, 19.827], [4.403, 1.944, 23.577], [0.905, 1.95, 23.577], [4.127, 3.161, 19.373], [5.94, 1.942, 19.515], [9.654, 3.243, 23.204], [2.656, 9.964, 21.818], [9.728, 7.578, 19.43], [6.152, 3.24, 23.204], [9.459, 6.239, 17.86], [0.905, 7.198, 23.578], [9.658, 8.492, 23.206], [2.351, 7.267, 15.642], [2.655, 1.992, 21.618], [9.323, 8.835, 17.521], [4.404, 0.578, 22.104], [4.402, 5.826, 22.097], [7.94, 10.12, 18.304], [6.158, 7.238, 21.615], [4.516, 6.012, 19.967], [7.9, 1.945, 23.575], [2.588, 2.268, 15.967], [6.033, 6.247, 17.927], [2.642, 1.812, 19.522], [7.906, 7.195, 23.571], [0.904, 5.831, 22.101], [6.086, 7.636, 19.573], [0.901, 4.392, 23.63], [7.436, 4.115, 16.435], [0.888, 0.704, 19.931], [0.954, 6.095, 16.389], [4.403, 4.386, 23.625], [0.729, 4.885, 18.154], [0.723, 6.083, 19.91], [9.661, 1.994, 21.62], [2.655, 8.49, 23.204], [6.227, 4.616, 14.317], [9.602, 0.969, 17.818], [0.812, 8.631, 15.633], [6.427, 3.793, 18.962], [7.903, 4.387, 23.626], [7.891, 6.161, 19.971], [9.657, 9.964, 21.817], [7.908, 1.046, 19.922], [9.335, 3.756, 18.553], [6.154, 4.711, 21.812], [2.798, 7.379, 19.343], [1.051, 8.484, 19.049], [4.406, 7.193, 23.57], [2.653, 7.241, 21.617], [9.665, 7.244, 21.618], [1.136, 3.376, 16.826], [7.903, 5.826, 22.099], [4.348, 8.512, 19.736], [2.652, 4.714, 21.815], [7.904, 0.576, 22.104], [4.407, 9.634, 23.629], [7.903, 9.636, 23.63], [0.907, 9.64, 23.634], [4.529, 4.743, 18.259], [2.69, 5.497, 18.285], [5.746, 9.432, 14.725], [7.332, 6.717, 15.547], [9.918, 2.806, 15.326], [0.874, 9.993, 13.599], [1.162, 0.932, 15.501], [0.842, 10.086, 17.4], [1.14, 3.223, 19.446], [9.797, 1.08, 13.719], [6.508, 1.162, 17.706], [3.993, 6.137, 11.322], [6.38, 8.921, 17.91], [8.042, 7.69, 11.193], [5.498, 7.872, 16.299], [4.256, 3.427, 16.61], [6.008, 2.263, 15.895], [7.626, 1.983, 14.537], [6.414, 8.758, 12.501], [9.072, 5.041, 14.687], [9.624, 7.207, 15.71]]}, "notes_on_the_results": {"known_limit": "Where our DFT code holds a lanthanide's 4f shell in the core, it uses pslibrary's PAW files with an added f projector. That projector was set by agreement with VASP, so a repeat in VASP isn't wholly independent. "}, "run_times": ["melt and quench of 2 cells with the learned potential PET-MAD, 64 runs (164 atoms): 2,496 to 7,906 s each on 4 vCPUs (AMD EPYC, Intel Xeon).", "r²SCAN relaxation in our DFT code, 128 runs (164 atoms): 144 to 1,318 s each on 16 vCPUs (AMD EPYC, Intel Xeon).", "HSE06 single point in our DFT code, 4 runs (164 atoms): 440 to 667 s each on 16 vCPUs (AMD EPYC)."]}